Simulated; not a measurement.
{"formula": "SrLaI4", "space_group": "C2/c", "property": "surface energy and work function", "of": {"face": "(0 1 0)", "termination": "2 I, with Sr at 0.64 Å beneath it as cut"}, "method": {"name": "r²SCAN+rVV10 on a slab", "program": "dft", "known_error": "In our r²SCAN tests, work functions were 0.2 eV too low on average and up to 0.7 (37 faces of 16 crystals), and five elements' mean surface energies within 21% of measurement; compounds' are untested."}, "notes": ["The surface stress is rough: in our test on one face of a metal, it went from 0.8 to 1.9 N/m with the mesh and the thickness.", "The cut breaks 6.4 Sr–I (3.47 Å) bonds per nm², for the two new faces together.", "The slab is bare and stoichiometric. A learned potential (PET-OMat) chose its cut and starting positions, from which r²SCAN+rVV10 relaxed it. A reconstruction may have been missed, and no other thickness was tried.", "The values leave out spin–orbit coupling."], "caution": "Some of these results are doubtful; see the notes after them.", "values": {"surface_energy_J_per_m2": 0.22, "work_function_eV": 2.78, "tensile_surface_stress_averaged_over_directions_N_per_m": 0.0, "outer_atoms_move_out_from_slab_middle_A": {"I": -0.02}}, "structure": {"cell": {"a": 10.236, "b": 14.862, "c": 7.437, "beta": 124.59}, "sites": [["Sr", "4e", 0, 0.1357, 0.25], ["La", "4e", 0, 0.5001, 0.25], ["I", "8f", 0.1234, 0.321, 0.5925], ["I", "8f", 0.1936, 0.0626, 0.7631]], "relaxed_in": "r²SCAN+rVV10", "starting_structure": "a measured one from the Crystallography Open Database", "slab": {"atoms": 24, "thickness_A": 14.9, "surface_cell": {"a": 7.44, "b": 8.58, "gamma": 100.9}}}, "ground_state": {"method": "r²SCAN+rVV10", "program": "dft", "energy_above_hull_meV_per_atom": 0, "magnetic_order": "none"}, "notes_on_the_results": {"notes": ["The atoms of so soft a crystal can stay where the learned potential left them, with forces under the limit, so the outer atoms' moves are unsure.", "The remaining notes are on the crystal's structure and ground state.", "The ground state's bands, in r²SCAN+rVV10, touch or overlap only slightly, and that functional can close a real gap."]}, "run_times": {"this_property": ["The learned potential PET-OMat, first guess at the structure, which DFT may not use (12 atoms): 11 s on 4 vCPUs (AMD EPYC).", "The learned potential PET-OMat, screening and relaxations of candidate slabs, 3 runs (at most 128 atoms): from 34 s (1 face) to 5.5 min (15 faces) on 16 vCPUs, summing to 7.1 min.", "r²SCAN+rVV10 relaxation in a fixed cell, 4 runs (24 atoms, cell with vacuum): from 45 s (20 k-points, 4 steps) to 64 s (20 k-points, 6 steps) on 16 vCPUs (AMD EPYC), summing to 3.6 min.", "r²SCAN+rVV10 single point, 7 runs: from 49 s (12 atoms, 432 k-points) to 74 s (24 atoms, 48 k-points, cell with vacuum) on 16 vCPUs (AMD EPYC), summing to 6.8 min.", "r²SCAN+rVV10 single point with band energies, 2 runs (24 atoms, 42 k-points, bands at 17 k-points, cell with vacuum): 70 s to 1.7 min each on 16 vCPUs (AMD EPYC).", "Together these used 5.4 vCPU-hours.", "These runs were for 4 cuts of its faces together."]}}